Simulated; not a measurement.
{"formula": "YZr2Ni", "space_group": "P4mm", "property": "orbital make-up of the electronic states", "method": {"name": "r²SCAN, with Löwdin's projections of the states", "program": "our DFT code", "known_error": "In our tests on 61 crystals, our DFT code and VASP agreed within 0.05 eV on a centre and 1 point on a share nine times in ten, but another choice of orbitals often changes a share by 10 to 60% of itself, and typically moves a centre by 0.1 eV, or by 0.3 for an early metal's d and 0.7 for a metal's p."}, "notes": ["Our DFT code projects the states on free atoms' orbitals, made orthogonal by Löwdin's method, and our own script averages over energy, so counts and shares are approximate.", "A shell's centre is the mean energy of the middle 80% of its filled states, over all its element's atoms, and its marks are the means around their 10% and 90% points. Its count includes its share of the bonds, so a formally empty shell has one too.", "Energies are from the Fermi level, and states are counted down to −12 eV, or −17 for Y 4d and Zr 4d. A shell may have gaps between its marks, so its centre is a mean and needn't be a level. Weight in a distant band can pull a mark far out, and the centre too.", "Densities of states are of both spins, and are converged to about 5%, except beside narrow peaks and in dips. Those at the Fermi level are averaged over about 0.1 eV, so beside a steep edge they take in its tail.", "The rest of the states lies in shells that aren't named, such as most elements' outer s, or in no orbital, as between the atoms. Most metals' empty p shells aren't projected on, so their neighbours' counts and shares take in part of that weight.", "The d shell of Y is wide enough to take in part of the neighbours' states, so its weight in the filled states and at the Fermi level can be too high."], "structure": {"cell": {"a": 3.249, "c": 8.26}, "sites": [["Y", "1a", 0, 0, 0], ["Zr", "1a", 0, 0, 0.4042], ["Zr", "1b", 0.5, 0.5, 0.6606], ["Ni", "1b", 0.5, 0.5, 0.2348]], "relaxed_in": "r²SCAN", "starting_structure": "a calculated one from the Alexandria database"}, "values": {"filled_shells": {"Y 4d": {"electrons_per_atom": 2.2, "centre_eV": -1.57, "lower_mark_eV": -3.3, "upper_mark_eV": -0.2}, "Zr 4d": {"electrons_per_atom": 3.1, "centre_eV": -1.47, "lower_mark_eV": -3.1, "upper_mark_eV": -0.3}, "Ni 3d": {"electrons_per_atom": 8.9, "centre_eV": -2.01, "lower_mark_eV": -2.8, "upper_mark_eV": -0.9}}, "states_at_the_fermi_level_per_eV_per_atom": 0.72, "mean_states_per_eV_per_atom_in_ranges_from_the_fermi_level": {"−1.5 to 0 eV": 1.14, "−0.3 to 0 eV": 1.03, "0 to 0.3 eV": 0.78, "0 to 1.5 eV": 1.04}, "shares_at_the_fermi_level_percent": {"Zr 4d": 43, "Y 4d": 27, "Ni 3d": 12, "the rest": 18}, "states_at_the_fermi_level_per_eV_per_atom_of_its_element": {"Y 4d": 0.79, "Zr 4d": 0.62, "Ni 3d": 0.34}}, "ground_state": {"method": "r²SCAN", "program": "our DFT code", "energy_above_hull_meV_per_atom": 94, "magnetic_order": "none"}, "notes_on_the_results": {"notes": ["Within 1.5 eV of the Fermi level the density of states, per eV and atom and averaged over about 0.1 eV, is highest (1.64) at −1.05 eV. It stays above half of that from −1.23 to −0.08 eV. Within 1.5 eV of the Fermi level it is lowest (0.54) at +0.65 eV."]}, "run_times": {"this_property": ["Our DFT code, r²SCAN single point with density of states (4 atoms, 605 k-points, 3,200-point k-mesh for the density of states): 34 s on 4 vCPUs (AMD EPYC)."]}}